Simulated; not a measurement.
{"formula": "CoRh2TiO6", "space_group": "R3", "property": "Bader charges", "method": {"name": "r²SCAN+U (U = 2.3 eV on Co and 1.4 eV on Ti), with Bader's analysis of the density", "program": "our DFT code", "known_error": "In our tests on over 100 crystals, our DFT code's and VASP's mean charges of an element differed by 0.01 e in the median, and by about 0.3 e at most, in perchlorates, where our DFT code's match a calculation with all the electrons."}, "notes": ["A Bader charge is not an oxidation state: in a salt it's usually smaller, and in an alloy it also counts how the atoms share the space.", "Our own script averages the atoms' charges, and gives any maximum of the density on a bond between two like atoms of a non-metal or metalloid to those atoms.", "The remaining notes are on the crystal's structure and ground state.", "In our tests on oxides, the gap in r²SCAN with a U missed measured ones by 0.5 eV on average, and was about as often too wide as too narrow.", "r²SCAN+U can choose the wrong magnetic order, or give one to a crystal that really has none."], "caution": "The crystal's structure or ground state is in some doubt; see the notes after the results.", "values": {"mean_charges_e": {"Co": 1.43, "Rh": 1.37, "Ti": 2.34, "O": -1.09}, "mean_basin_volumes_Å3": {"Co": 8.9, "Rh": 11.8, "Ti": 7.0, "O": 10.8}}, "structure": {"cell": {"a": 5.098, "c": 13.91}, "sites": [["Co", "3a", 0, 0, 0], ["Rh", "3a", 0, 0, 0.2023], ["Rh", "3a", 0, 0, 0.7016], ["Ti", "3a", 0, 0, 0.5033], ["O", "9b", 0.0015, 0.7025, 0.605], ["O", "9b", 0.007, 0.3223, 0.1105]], "relaxed_in": "r²SCAN+U (U = 2.3 eV on Co and 1.4 eV on Ti)", "starting_structure": "a calculated one from the Alexandria database"}, "ground_state": {"method": "r²SCAN+U", "program": "our DFT code", "energy_above_hull_meV_per_atom": 33, "magnetic_order": "ferromagnetic", "kind_of_order_is_decided_in_this_method": false}, "notes_on_the_results": {"notes": ["The remaining notes are on the crystal's structure and ground state.", "The magnetic order is undecided, since the lowest states are too close to rank with confidence.", "The gap depends on the order: in r²SCAN+U and on the same k-points, another state, with opposed spins and no net moment, has a gap that is 0.09 eV wider."]}, "run_times": {"this_property": ["Our DFT code, r²SCAN+U single point with Bader charges (10 atoms, 8×8×8 k-mesh, spin-polarised): 28 s on 16 vCPUs (AMD EPYC)."]}}